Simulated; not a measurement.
{"fragment": "RhCl(PF3)2", "formula": "RhP2ClF6", "covered_by": "O*, 16 in the cell, or 10.2 a nm²", "face": "Rh(111)", "about": "Part of a network of reactions for the thermal atomic layer deposition of Rh on itself. The slab was cut from the crystal at rev-vdW-DF2's lattice (a = 3.811 Å), and is 6.6 Å thick, with its lowest 50% of atoms held. In rev-vdW-DF2's tests of this slab with Cl, CO and an adatom, a finer k-mesh than the energies' moved an energy of adsorption by up to 0.01 eV (0.6%), a wider cell (where the site was the same) by 0.04 eV (2.1%), and more held layers by 0.06 eV (3.0%), where the percentages are of those energies' mean size. The clean slab has no moment in rev-vdW-DF2, but r²SCAN+rVV10 has a magnetic state that is 3 meV an atom lower, which isn't used.", "method": "Plane-wave PAW DFT in our DFT code. rev-vdW-DF2 made the structures and vibrations, from starts that learned potentials proposed, and r²SCAN+rVV10, optB88-vdW and RPBE are single points on those structures. optB88-vdW is close kin to rev-vdW-DF2, so their agreement shows little. RPBE has no dispersion, so it binds large fragments too weakly, to the slab and to each other. A star marks what is adsorbed. Energies are electronic, with no zero-point energy unless they say so. PET-MAD ran with D3 dispersion. The slab is Rh100, with its lowest 50 atoms held, in a cell of 1.57 nm² by 25 Å, with a dipole correction. Its k-mesh is 2×2 shifted for structures and 3×3 for energies, which are extrapolated from a Gaussian smearing of 0.2 eV. Each energy had a search for lower electronic states. rev-vdW-DF2's also tested for a magnet, and the other methods have spin only where it found one. In a bond or a structure the slab's atoms are marked (s) and the layer's (l), and z is from the slab's highest atom under the layer alone. Atoms count as bonded within 1.22 times the sum of their covalent radii plus 0.1 Å, and hollows of different stacking aren't told apart. Wavenumbers are with the slab held still, so by the reduced mass the stretch of a bond to one of its atoms is too low, by up to about half where that atom is much the lighter. The layer is held still too, so the stretch of a heavy atom's bond to one of its light atoms can be several times too low. The layer's copies are spectators, and whatever the equation names is added to them. Every structure has that same count, which stay whole on the slab but are arranged anew, and its energy is taken against the layer alone, as its own search arranged it, which needn't be the lowest way. What is added can squeeze the spectators into the rest of a small cell, which can cost more than on a wide face at this coverage. Only a metal atom that is added, bare or in a complex, may bond to spectators, and not if one of its ligands is their like. Any other bond to one counts as another species, and so as another step. Whether such a layer would form, or last at a process's temperature, isn't tested here.", "the_layer_alone_in_rev-vdW-DF2": {"copies_by_their_bonds": {"O to 3 Rh": 16}}, "known_errors": ["Against 9 binding energies of H, O and small molecules on Ru, Rh and Ir, derived from measurements, the mean absolute error was 0.33 eV (29% of the mean size) in rev-vdW-DF2, 0.49 (43%) in r²SCAN+rVV10, 0.33 (29%) in optB88-vdW and 0.29 (25%) in RPBE. In rev-vdW-DF2, all of them were too strong. RPBE's error is mostly that of NH₃ and two alkanes, which it binds too weakly or not at all. In rev-vdW-DF2, 7 differences between them of over 0.2 eV (0.61 on average) were 25% off, and 100% had the right sign. So rev-vdW-DF2 missed our pass mark (0.2 eV and 25%, with differences under 50% off and 85% right in sign). Trends between faces are barely tested. No measured case had a halogen, a precursor or a large ligand, or was on Mo or a compound.", "In all 26 whole reactions that were checked against tabulated enthalpies (of metal halides, carbonyls and RuO₄), all four methods put the way from the gaseous precursor to the film too far uphill, by a mean 1.6 to 1.9 eV a molecule (47% to 57% of the mean size). Their spread doesn't show this error, and how it's shared among the steps is unknown.", "That check is of clean faces. Among spectators only two values were checked, water's binding among O on Ru and CO's barrier to burning among O on Rh (with 0.44 of a layer, against the measured 0.5), and the mean absolute error was 0.18 eV (20% of the mean size) in rev-vdW-DF2, 0.33 (37%) in r²SCAN+rVV10, 0.18 (21%) in optB88-vdW and 0.27 (30%) in RPBE. These are too few for a pass.", "A lower arrangement may exist. A fragment that is no step's reactant has seldom had such a start.", "Of 161 random states and tops on covered faces, a search twice as long from another seed found one lower by over 0.1 eV for 29 (18%), by 1.12 eV at most, and only a higher one for 25. It found one for 1 of the 2 that had none.", "In 14 random cases with no spin in the narrower cells, VASP's r²SCAN+rVV10 gave the saddles' heights over their two ends within 0.008 eV of this program's on average (1.0% of their mean size), and 0.04 eV at worst."], "search": "The learned potential PET-MAD relaxed 56 starts, and then 32 changes to the lowest. The starts brought the free molecule down onto the layer or into a hole in it, or took its poses from the clean face, so a lower form may lie behind a barrier. Some were set aside, as it broke up (2 starts); two spectators came within bonding distance (1 start). Another learned potential relaxed the lowest again. DFT relaxed 4 of the proposed structures.", "reaction": "RhCl(PF3)2(g) → RhCl(PF3)2*", "its_energy_eV": {"covered": {"rev-vdW-DF2": -2.31, "r²SCAN+rVV10": -2.92, "optB88-vdW": -2.42, "RPBE": -0.12, "range": "2.80 eV, 144% of their mean size (0.61 eV without RPBE)", "signs": "agree"}, "clean": {"rev-vdW-DF2": -3.33, "r²SCAN+rVV10": -3.86, "optB88-vdW": -3.39, "RPBE": -1.48}}, "rise_from_the_clean_face_eV": {"rev-vdW-DF2": 1.01, "r²SCAN+rVV10": 0.95, "optB88-vdW": 0.98, "RPBE": 1.36, "range": "0.41 eV, 38% of their mean size (0.06 eV without RPBE)", "signs": "agree"}, "entrance": "PET-MAD pressed the molecule through the layer onto the slab and lifted it off in several ways, and DFT relaxed only the highest point of the lowest one or two, with the height of its centre held and springs that keep its bonds from stretching far, which can raise it. A point whose layer then moved by over 0.8 Å is passed over, so the easiest way in may be lower. It lay 3.5 Å from the slab, and at 0.06 eV against the free molecule in rev-vdW-DF2. So no clear barrier over the gas was seen, but the potential may hide one further in.", "in_rev-vdW-DF2": {"bonded": "Rh to 3 Rh; Cl to 1 Rh", "bonded_on_the_clean_face": "Rh to 3 Rh; Cl to 1 Rh; P to 1 Rh", "bonds_to_the_slab_Å": {"Rh1–Rh(s)": [2.62, 2.62, 2.72], "Cl2–Rh(s)": [2.37]}, "own_bonds_Å": {"Rh1–Cl2": 2.49, "Rh1–P4": 2.21, "F3–P4": 1.56, "P4–F5": 1.57, "P4–F6": 1.56, "Rh1–P8": 2.21, "F7–P8": 1.57, "P8–F9": 1.56, "P8–F10": 1.56}, "bader_charge_e": 0.18, "bader_charges_e": {"Rh1": 0.14, "Cl2": -0.34, "F3": -0.77, "P4": 2.52, "F5": -0.78, "F6": -0.78, "F7": -0.78, "P8": 2.52, "F9": -0.77, "F10": -0.78}, "work_function_eV": {"the_layer_alone": 6.56, "with_it": 6.16}, "wavenumbers_cm-1": "24 36 40 47 62 90 95 105 123 147 175 181 188 197 218 245 254 279 344 357 360 373 482 501 814 848 854 874 875 884", "to_the_nearest_spectators_Å": ["F3–O(l) 2.74", "F9–O(l) 2.77", "F10–O(l) 2.91"], "structure_Å": "Rh1 0.00 0.00 2.01; Cl2 -2.16 1.24 2.17; F3 -1.49 -2.62 3.31; P4 -0.28 -1.65 3.44; F5 -0.46 -1.30 4.96; F6 0.89 -2.69 3.57; F7 0.98 0.96 4.96; P8 1.33 1.04 3.43; F9 1.54 2.58 3.34; F10 2.82 0.57 3.51; Rh(s) -1.08 -0.88 -0.21; Rh(s) 1.50 -0.86 -0.10; Rh(s) 0.24 1.35 -0.22; Rh(s) -2.45 1.43 -0.17; O(l) -1.07 -4.09 1.04; O(l) 3.06 2.94 1.05; O(l) 4.34 0.63 1.03"}, "doubts": ["Some of these results are doubtful; see the notes after them."], "notes_on_the_results": {"doubts": ["On PET-MAD 12 of 64 starts of RhCl(PF3)2* on the clean face broke up, so it may split as it lands. Its state is only the lowest that stayed whole."]}, "run_times": ["a search for a fragment's layers with the learned potential PET-MAD (133 atoms): 1,316 s on 16 vCPUs (AMD EPYC).", "anneals by molecular dynamics, and relaxations with a learned potential, and not DFT (116 atoms): 147 s on one shared H100.", "relaxations with a learned potential, and not DFT, 2 runs (116 to 126 atoms): 1 to 2 s each on one shared H100.", "rev-vdW-DF2 relaxation of a slab in our DFT code, 8 runs (116 to 126 atoms): 80 to 3,457 s each on 16 vCPUs (AMD EPYC, Intel Xeon).", "rev-vdW-DF2 single point on a slab in our DFT code, with a search for lower electronic states, 7 runs (116 to 126 atoms): 46 to 1,251 s each on 16 vCPUs (AMD EPYC).", "a search for a fragment's poses with the learned potential PET-MAD (110 atoms): 782 s on 16 vCPUs (AMD EPYC).", "a search for a fragment's poses among spectators with the learned potential PET-MAD (126 atoms): 2,231 s on 16 vCPUs (Intel Xeon).", "r²SCAN+rVV10 single point on a slab in our DFT code, with a search for lower electronic states, 4 runs (116 to 126 atoms): 272 to 895 s each on 16 vCPUs (AMD EPYC, Intel Xeon).", "optB88-vdW single point on a slab in our DFT code, with a search for lower electronic states, 4 runs (116 to 126 atoms): 91 to 208 s each on 16 vCPUs (AMD EPYC).", "RPBE single point on a slab in our DFT code, with a search for lower electronic states, 4 runs (116 to 126 atoms): 90 to 552 s each on 16 vCPUs (AMD EPYC, Intel Xeon).", "rev-vdW-DF2 force constants of an adsorbate by finite differences in our DFT code, 2 runs (126 atoms): 1,202 to 1,528 s each on 16 vCPUs (AMD EPYC).", "rev-vdW-DF2 relaxation with a molecule's height held in our DFT code, with the learned potential PET-MAD choosing the steps, 2 runs (126 atoms): 860 to 944 s each on 16 vCPUs (Intel Xeon)."]}